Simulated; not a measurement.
{"step": "CHCHC* → CHC* + CH*", "face": "C54-TiSi₂(131)", "about": "Part of a network of reactions for the thermal atomic layer deposition of TiSi2 on itself. The slab was cut from the crystal at rev-vdW-DF2's lattice (a = 4.805, b = 8.267, c = 8.541 Å), and is 7.5 Å thick, with its lowest 50% of atoms held and Si and Ti outermost. In rev-vdW-DF2 its surface energy is 10% above that of the lowest face that was tried, (111), at chemical potentials midway between those of the film's equilibria with its two neighbouring solids. In rev-vdW-DF2's tests of this slab with Cl, CO and an adatom, a finer k-mesh than the energies' moved an energy of adsorption by up to 0.01 eV (0.8%), a wider cell (where the site was the same) by 0.008 eV (0.5%), and more held layers by 0.01 eV (0.7%), where the percentages are of those energies' mean size. By rev-vdW-DF2's static energies this ending would take up more Si even at the film's Si-poor limit, so a lone fragment here binds to a face that would probably be partly covered. The film is taken to be this form of the crystal, though it may grow in another, or be amorphous.", "method": "Plane-wave PAW DFT in our DFT code. rev-vdW-DF2 made the structures and vibrations, from starts that learned potentials proposed, and r²SCAN+rVV10, optB88-vdW and RPBE are single points on those structures. optB88-vdW is close kin to rev-vdW-DF2, so their agreement shows little, and RPBE has no dispersion, so it binds large fragments too weakly. A star marks what is adsorbed. Each fragment is alone in its cell on a clean face, where a film that grows is crowded and rough. Energies are electronic, with no zero-point energy unless they say so. The slab is Ti24Si48, with its lowest 36 atoms held, in a cell of 1.11 nm² by 22.5 Å, with a dipole correction. Its k-mesh is 2×2 shifted for structures and 3×3 shifted for energies, which are extrapolated from a Gaussian smearing of 0.2 eV. Each energy had a search for lower electronic states. rev-vdW-DF2's also tested for a magnet, and the other methods have spin only where it found one. Wavenumbers are with the slab held still, so by the reduced mass the stretch of a bond to one of its atoms is too low, by up to about half where that atom is much the lighter. Reactants and products are each at their lowest found, and apart, from runs that aren't among those timed here. Atoms count as bonded within 1.22 times the sum of their covalent radii plus 0.1 Å, and hollows of different stacking aren't told apart.", "search": "The learned potential PET-MAD began 18 scans and 40 guesses with the bonds half made, and refined the lowest, which it also tried at 24 other places. Another learned potential climbed from 32 copies of the lowest tops. DFT tried 1 of the lowest paths, and a lower one may exist. Moves between sites and conformers are taken to be faster than the step. One calculator jumped between all these structures, which is the likely cause of any warning on its trajectory's energy.", "known_errors": ["Against 15 barriers of small molecules on Ru, Rh, Ir and NiAl, derived from measurements (three are those of functionals that match molecular beams, one of them RPBE), the mean absolute error was 0.41 eV (46% of the mean size) in rev-vdW-DF2, 0.50 (55%) in r²SCAN+rVV10, 0.35 (39%) in optB88-vdW and 0.16 (18%) in RPBE. On average rev-vdW-DF2 put the 7 from the gas 0.56 eV (77%) too low, the 5 splittings on the surface 0.29 eV (31%) too low and the 3 recombinations 0.28 eV (22%) too high. In rev-vdW-DF2, 29 differences between them of over 0.2 eV (0.87 on average) were 58% off, and 86% had the right sign. So rev-vdW-DF2 missed our pass mark (0.2 eV and 25%, with differences under 50% off and 85% right in sign). RPBE met it. Trends between faces are barely tested. No measured case had a halogen, a precursor or a large ligand, or was on Mo or a silicide.", "A random 162 steps were searched again on PET-MAD alone, about three times as hard and from another seed. In rev-vdW-DF2 its top was over 0.1 eV lower (about 14% of a typical barrier) in 24, and that much higher in 11. Only 10 of the lower ones were converged saddles that lead to the products, and those were at most 0.5 eV lower.", "As a test of the program alone, VASP made r²SCAN+rVV10 single points on the same structures for 1099 steps of smaller fragments without spin. Its barriers differed from our DFT code's by a mean 0.004 eV (0.6% of their mean size), and by at most 0.03."], "outcome": "The top is a saddle that was converged on DFT's forces, with a negative curvature along its mode. DFT relaxations from its two sides gave the structures before and after it. Those could stop at 0.05 eV/Å, so either may be a shelf and no true minimum.", "top_above_the_reactants_eV": {"rev-vdW-DF2": 1.17, "r²SCAN+rVV10": 1.21, "optB88-vdW": 1.19, "RPBE": 1.18, "range": "0.04 eV, 3% of their mean size (0.04 eV without RPBE)"}, "reaction_energy_eV": {"rev-vdW-DF2": 0.2, "r²SCAN+rVV10": 0.08, "optB88-vdW": 0.17, "RPBE": 0.31, "range": "0.23 eV, 121% of their mean size (0.12 eV without RPBE)", "signs": "agree"}, "rates": {"about": "By transition-state theory, at kT/h over the highest in free energy of the top and the two sides, with no tunnelling, diffusion or count of equivalent paths. Where two fragments meet, a constant is per site, and is to be multiplied by both coverages. The adsorbate's atoms vibrate harmonically on a rigid slab, with imaginary modes and those under 50 cm⁻¹ raised to that, which understates the entropy of what is loosely bound.", "°C": [200, 300, 400], "forward": {"rev-vdW-DF2_zero_point_change_to_the_top_eV": -0.09, "rev-vdW-DF2_prefactor_over_the_top_at_300_°C_per_s": "8.7e+12", "log10_rate_constant_per_s": {"rev-vdW-DF2": [1.4, 3.5, 4.9], "r²SCAN+rVV10": [0.9, 3.1, 4.6], "optB88-vdW": [1.1, 3.2, 4.7], "RPBE": [1.2, 3.3, 4.8], "range": [0.5, 0.4, 0.3], "range_without_RPBE": [0.5, 0.4, 0.3]}}, "backward": {"rev-vdW-DF2_zero_point_change_to_the_top_eV": 0.02, "rev-vdW-DF2_prefactor_over_the_top_at_300_°C_per_s": "4.7e+12", "log10_rate_constant_per_s": {"rev-vdW-DF2": [2.2, 4.0, 5.3], "r²SCAN+rVV10": [0.5, 2.6, 4.1], "optB88-vdW": [1.5, 3.5, 4.9], "RPBE": [3.2, 4.9, 6.0], "range": [2.7, 2.3, 1.9], "range_without_RPBE": [1.7, 1.4, 1.2]}}}, "in_rev-vdW-DF2": {"apart": {"CHCHC*": "C to 2 Si and 1 Ti; C to 1 Ti; C to 1 Si and 1 Ti", "CH*": "C to 2 Si and 2 Ti", "CHC*": "C to 2 Si and 1 Ti; C to 1 Si and 1 Ti"}, "along_the_path": {"before": {"eV_against_the_top_on_the_structures_mesh": -1.07, "parting_C2–C4_Å": 1.41, "bonded": "C to 1 Si and 2 Ti; C to 1 Ti; C to 1 Si and 1 Ti"}, "top": {"eV_against_the_top_on_the_structures_mesh": 0.0, "parting_C2–C4_Å": 2.15, "bonded": "C to 1 Si and 2 Ti; C to 1 Si and 1 Ti; C to 2 Si and 1 Ti"}, "after": {"eV_against_the_top_on_the_structures_mesh": -0.29, "parting_C2–C4_Å": 2.88, "bonded": "C to 1 Si and 2 Ti; C to 1 Si and 1 Ti; C to 2 Si and 1 Ti"}}, "at_the_top": {"bonds_to_the_slab_Å": {"C1–Si(s)": [1.97], "C1–Ti(s)": [2.05, 2.28], "C2–Ti(s)": [2.13], "C2–Si(s)": [2.41], "C4–Si(s)": [1.9, 1.9], "C4–Ti(s)": [2.25]}, "own_bonds_Å": {"C1–C2": 1.35, "C2–H3": 1.09, "C4–H5": 1.1}, "bader_charge_e": -2.81, "bader_charges_e": {"C1": -1.07, "C2": -0.34, "H3": 0.09, "C4": -1.55, "H5": 0.06}, "work_function_eV": {"clean": 4.38, "with_it": 4.25}, "d_band_centre_of_the_bonded_atoms_when_clean_eV": 1.09, "largest_move_of_a_slab_atom_Å": 0.19, "wavenumbers_cm-1": "274i 279 296 365 461 507 526 563 714 795 857 957 1357 3008 3088", "structure_Å": "C1 0.00 0.00 1.11; C2 0.55 -1.19 1.42; H3 1.17 -1.59 2.23; C4 -0.67 -2.94 1.12; H5 -0.68 -2.90 2.22; Ti(s) -0.14 -1.54 -0.57; Ti(s) -1.05 1.33 -0.04; Si(s) 1.49 0.42 -0.10; Si(s) 0.36 -4.16 0.09; Si(s) -2.27 -2.93 0.11"}}, "run_times": ["a search for a fragment's poses with the learned potential PET-MAD (77 atoms): 595 s on 16 vCPUs (Intel Xeon).", "a search for a step's saddles with the learned potential PET-MAD (77 atoms): 982 s on 16 vCPUs (AMD EPYC).", "rev-vdW-DF2 search for a saddle and its ends in our DFT code, with the learned potential PET-MAD choosing the steps (77 atoms): 580 s on 16 vCPUs (Intel Xeon).", "rev-vdW-DF2 relaxation of a slab in our DFT code (72 atoms): 31 s on 16 vCPUs (AMD EPYC).", "rev-vdW-DF2 single point on a slab in our DFT code, with a search for lower electronic states, 3 runs (72 to 77 atoms): 17 to 672 s each on 16 vCPUs (AMD EPYC, Intel Xeon).", "r²SCAN+rVV10 single point on a slab in our DFT code, with a search for lower electronic states, 2 runs (72 to 77 atoms): 97 to 205 s each on 16 vCPUs (AMD EPYC, Intel Xeon).", "optB88-vdW single point on a slab in our DFT code, with a search for lower electronic states, 2 runs (72 to 77 atoms): 41 to 42 s each on 16 vCPUs (AMD EPYC).", "RPBE single point on a slab in our DFT code, with a search for lower electronic states, 2 runs (72 to 77 atoms): 33 to 38 s each on 16 vCPUs (Intel Xeon).", "searches for saddles and their ends with a learned potential, and not DFT (77 atoms): 34 s on one shared H100.", "rev-vdW-DF2 force constants of an adsorbate by finite differences in our DFT code (77 atoms): 408 s on 16 vCPUs (Intel Xeon)."]}